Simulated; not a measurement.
{"formula": "Mg5ZnO6", "space_group": "C2/m", "property": "refractive index and optical absorption", "method": {"name": "r²SCAN by independent particles, moved to HSE06's gap, without excitons, local fields, phonons or spin–orbit coupling", "program": "dft", "known_error": "In our tests on 54 crystals with direct gaps over 1.2 eV, it missed the refractive index measured below the gap by 3% on average, while Abbe numbers were about a quarter too high, and absorption near the edge was often only half the measured."}, "notes": ["The remaining notes are on the crystal's structure and ground state.", "The gap in r²SCAN is typically 20 to 30% too narrow, by our tests."], "structure": {"cell": {"a": 5.164, "b": 8.94, "c": 5.163, "beta": 109.51}, "sites": [["Mg", "2a", 0, 0, 0], ["Mg", "4g", 0, 0.3346, 0], ["Mg", "4h", 0, 0.1669, 0.5], ["Zn", "2d", 0, 0.5, 0.5], ["O", "4i", 0.2467, 0, 0.7535], ["O", "8j", 0.2472, 0.1687, 0.2479]], "relaxed_in": "r²SCAN", "starting_structure": "a calculated one from the Alexandria database"}, "values": {"refractive_index_at_long_wavelengths": 1.74, "electronic_permittivity": 3.03, "refractive_index_at_589_nm": 1.76, "birefringence_at_long_wavelengths": 0.001, "birefringence_at_589_nm": 0.001, "abbe_number": 59, "onset_of_direct_absorption_at_1_per_μm_eV": 5.98, "onset_above_band_gap_eV": 0.48, "onset_of_direct_absorption_at_10_per_μm_eV": 6.41, "direct_absorption_at_589_nm_per_μm": 0, "efficiency_of_an_ideal_solar_cell_0.5_μm_thick_by_direct_absorption_percent": 0.0}, "ground_state": {"method": "r²SCAN", "program": "dft", "energy_above_hull_meV_per_atom": 15, "magnetic_order": "none"}, "notes_on_the_results": {"notes": ["Every transition is moved up by 1.04 eV, which makes the least direct gap 5.89 eV, as in HSE06. The band gap in HSE06 is 5.50 eV, and without phonons nothing is absorbed between the two.", "The transition across r²SCAN's least direct gap, at Γ, is forbidden or nearly so: its Kane energy 2|p|²/m is under 0.01 eV. The first transition at that point whose mean Kane energy is 1 eV or more lies 0.11 eV higher.", "The polarisations' onsets lie close together: their spread, from where one reaches 1 per μm to where all do, is 0.01 eV.", "Up to 13 eV, the mean ε₂, smoothed, has a peak of 3.1 at 9.9 eV.", "The onsets share the error of HSE06's gap. In our tests on crystals other than halides to which it gave 4 to 6 eV, HSE06 missed 14 measured band gaps by 0.4 eV on average, nearly always too narrow, and 28 edges of absorption by as much, either way."]}, "run_times": {"this_property": ["HSE06 single point with band energies (12 atoms, 60 k-points, bands at 2 k-points): 26 s on 16 vCPUs (Intel Xeon).", "r²SCAN single point with independent-particle optics, 2 runs (12 atoms, 160 k-points): 17 s (1 k-point for the optics, 20 empty bands) and 3.1 min (29 empty bands) on 4 vCPUs (AMD EPYC).", "Together these used 20 vCPU-minutes."]}}